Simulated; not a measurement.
{"material": "amorphous SiO₂/largely crystalline HfO₂ with an oxide layer of U, at 3.6×10¹⁴ cations/cm²", "family": "thinner and thicker dipole layers between amorphous silica and largely crystalline hafnia", "design": {"dopant": "U", "codopant": null, "share": 50, "cations": 4}, "added_cations_1e14_per_cm2": {"U": 3.63}, "method": "Learned potentials made this structure. NEP89 quenched the two films, and PET-MAD relaxed them, and then, with every mass set to 25 u, melted the middle of the stack at 5000 K, held it at 3200 K for 4.5 ps, cooled it to 1400 K in 9 ps and then to 100 K, and relaxed it. r²SCAN at 500 eV (PAW, Γ point, dipole correction) then relaxed it for up to 12 steps, towards 0.12 eV/Å. Atoms tagged 0 stayed where the potentials put them, and those tagged 2 moved as one body. The undoped stacks' and crystalline oxides' values were calculated beforehand in the DFT code, with the same PAW files. A threshold shift is the vacuum step of a blank, which is the same stack with a layer of HfO₂, less this stack's. The blank's layer has as many cations as this one. What HSE06 adds to the blank is taken from a blank with eight. No cell was tested for whether bonds still join the silica to the hafnia.", "check_against_measurements": "At this dose the method failed its check. With La, Al and Y, mean shifts from the blank were 0.165 V off, where predicting no shift gives 0.166, though the three came out in the measured order. From the stack with no layer, which wasn't the check's zero, they were 0.05 V off. The measured values were interpolated or scaled from other doses, and the other elements and quantities are unchecked at this one. No measured shift was compared for U.", "limits": "There is no silicon channel, gate metal or fixed charge, and the layer was put at the interface by hand. The potentials have no explicit long-range electrostatics. PET-MAD's energies favour large dipoles more than r²SCAN's do, so it probably exaggerates differences between layers. The slab's free faces can set its gap. The melt's height is fixed by an assumed volume for each oxide, which the added thickness mostly repeats.", "note": "This is one small glass. Its step scatters from glass to glass by 0.6 to 1.2 V, depending on the layer, so only the mean of many is a prediction. A state's shares are as the DFT code divides it among the atoms, and another division would give other shares.", "zero_of_the_shifts": "The blank only adds HfO₂ to HfO₂, which should shift nothing, yet its vacuum step lies 0.21 ± 0.05 V from that of the stack with no layer, for an unknown cause. So the zero of these shifts is unsure by about that much, and those from the blank were mostly more negative than the measured ones.", "threshold_shift_of_all_cells_V": {"mean": -0.295, "standard_error": 0.068, "cells": 122, "mean_from_the_stack_with_no_layer": -0.094}, "r2SCAN": {"vacuum_step_hafnia_less_silica_eV": -1.509, "slab_gap_eV": 1.452, "highest_filled_state_shares": {"O": 0.94, "Si": 0.0, "Hf": 0.04, "U": 0.02}, "lowest_empty_state_shares": {"O": 0.11, "Si": 0.0, "Hf": 0.01, "U": 0.88}, "threshold_shift_V": -0.376, "largest_force_left_eV_per_angstrom": 0.105, "dopants": {"U": {"effective_coordination_number": 4.87, "oxygen_bond_angstrom": 2.051, "share_of_its_oxygens_on_Si": 0.2, "share_of_its_oxygens_on_Hf": 0.7}}, "Si_O_Si_bridges": 43, "oxygens_on_one_Si": 10, "O_O_bonds": 0}, "structure_from_the_learned_potentials": {"cell_angstrom": [10.5, 10.5, 29.0], "elements": "O O Si O Si Si Si O O O O Si O O O O O O O Si O Si O Si O Si Si O O Si O Si O O O O O Si O O Si O Si Si O O Si O O O O Si Si O O O Si O Si O O O O O O O O Si O Si Si O Hf O O Hf O Hf O O Hf O Hf O O O O O Hf Hf O O Hf O O O O Hf O O Hf O O O O O O O Hf Hf O O O O Hf O Hf O Hf Hf O O Hf Hf Hf O O Hf O O Hf O Hf O O O O Hf O Hf O O O O O O O U O O O O O U O O U O U O", "tags": "0111000110110110100101010110110110111100010001011111101100011000100111012211111112222121122112112121121111221221212222211222112122222111221121211111111111111111", "positions_angstrom": [[1.367, 3.552, 9.08], [9.486, 3.826, 10.093], [8.424, 5.035, 10.316], [4.97, 9.259, 13.02], [2.68, 0.043, 7.284], [1.785, 3.06, 7.583], [7.221, 2.867, 5.968], [4.145, 8.084, 16.464], [8.879, 0.296, 10.586], [1.906, 1.447, 7.516], [6.251, 10.467, 11.2], [4.19, 7.974, 12.346], [5.672, 4.278, 8.671], [2.059, 2.298, 16.285], [5.048, 4.111, 13.482], [3.459, 10.0, 8.63], [4.948, 1.457, 12.959], [0.466, 3.497, 6.658], [2.461, 7.602, 8.61], [0.688, 0.023, 13.278], [6.526, 1.433, 5.567], [9.75, 4.543, 14.848], [8.234, 2.994, 7.32], [7.34, 0.456, 10.134], [9.153, 5.465, 6.59], [5.634, 5.645, 13.572], [0.415, 3.08, 10.284], [6.089, 9.77, 6.801], [6.871, 1.989, 9.8], [5.804, 0.108, 12.731], [8.081, 5.749, 8.909], [10.46, 10.439, 10.408], [0.515, 1.458, 10.157], [5.876, 3.805, 6.181], [9.958, 9.984, 14.219], [0.488, 9.878, 11.813], [5.376, 6.17, 15.055], [1.255, 3.036, 13.158], [10.291, 7.312, 7.904], [7.688, 7.738, 7.379], [4.943, 3.433, 7.492], [0.944, 3.66, 11.697], [8.811, 6.591, 7.711], [9.366, 3.856, 6.438], [3.839, 0.305, 6.137], [3.801, 8.327, 10.788], [5.399, 0.698, 6.533], [2.876, 2.926, 13.198], [8.82, 6.218, 11.346], [3.633, 6.527, 18.724], [4.721, 3.167, 11.004], [8.456, 6.405, 12.927], [6.053, 3.393, 10.059], [5.242, 8.067, 8.591], [7.061, 4.355, 10.85], [8.202, 7.924, 13.4], [3.756, 8.474, 9.162], [8.5, 3.417, 5.049], [6.584, 8.789, 7.968], [0.687, 3.876, 14.426], [9.664, 5.671, 13.694], [1.533, 9.385, 6.988], [3.312, 3.668, 7.281], [7.314, 9.8, 9.017], [10.246, 1.567, 18.154], [0.505, 9.265, 9.381], [5.182, 1.82, 7.724], [10.335, 7.075, 16.389], [7.556, 3.798, 17.944], [4.399, 2.924, 12.599], [1.046, 8.33, 8.167], [0.507, 1.62, 13.193], [8.578, 9.58, 22.417], [5.08, 0.515, 23.944], [6.555, 6.567, 18.226], [10.367, 8.08, 19.8], [10.477, 4.322, 18.403], [6.893, 8.021, 19.688], [3.834, 1.422, 17.974], [5.088, 8.731, 20.271], [10.344, 2.855, 19.802], [10.326, 5.448, 22.135], [1.574, 4.328, 22.421], [3.328, 0.192, 22.132], [3.327, 5.439, 22.126], [2.946, 5.222, 16.593], [10.328, 0.197, 22.124], [8.611, 4.174, 20.227], [7.334, 2.441, 16.392], [6.828, 6.915, 23.517], [1.576, 0.514, 23.945], [3.02, 7.66, 13.398], [4.834, 6.291, 16.982], [1.574, 2.956, 23.895], [8.596, 1.615, 20.06], [1.522, 9.363, 20.281], [5.073, 2.957, 23.899], [8.712, 5.335, 18.451], [3.326, 2.913, 21.939], [3.117, 3.738, 18.47], [3.188, 8.141, 19.84], [8.575, 5.767, 23.951], [1.514, 6.828, 20.055], [6.825, 1.467, 18.166], [8.596, 3.461, 15.157], [7.156, 0.251, 13.614], [10.327, 8.17, 21.938], [6.827, 8.169, 21.934], [6.81, 2.744, 19.811], [10.328, 6.918, 23.523], [5.078, 5.766, 23.94], [5.295, 1.432, 20.207], [10.328, 2.921, 21.937], [5.157, 3.981, 20.275], [3.328, 6.912, 23.514], [3.328, 8.165, 21.93], [10.329, 1.664, 23.519], [6.829, 0.196, 22.127], [6.828, 1.662, 23.522], [1.865, 5.338, 18.68], [8.498, 9.343, 20.244], [8.579, 0.514, 23.945], [1.577, 9.579, 22.416], [3.328, 1.662, 23.523], [8.543, 0.242, 18.575], [9.716, 5.529, 16.197], [8.577, 8.209, 23.89], [3.702, 2.501, 19.932], [5.077, 8.207, 23.888], [8.58, 2.956, 23.893], [5.077, 4.324, 22.42], [6.828, 5.444, 22.129], [8.578, 4.331, 22.423], [5.571, 1.685, 15.9], [1.522, 4.107, 20.35], [1.128, 7.445, 15.559], [1.58, 8.208, 23.889], [5.079, 9.578, 22.416], [5.286, 4.097, 16.746], [2.665, 8.635, 15.088], [1.58, 5.766, 23.946], [10.222, 9.541, 18.421], [6.822, 2.917, 21.942], [3.264, 9.553, 18.393], [3.814, 10.432, 15.736], [0.146, 6.865, 17.994], [7.207, 5.478, 13.321], [1.554, 0.374, 18.11], [9.064, 8.06, 16.218], [1.405, 9.973, 16.51], [2.073, 10.11, 13.887], [5.112, 6.626, 12.371], [6.388, 9.214, 15.685], [5.097, 10.292, 17.084], [8.328, 0.62, 16.369], [8.672, 6.846, 19.788], [3.652, 3.193, 16.408], [1.715, 1.529, 19.746], [8.17, 9.466, 14.904], [6.81, 9.462, 18.269]]}, "structure_after_r2SCAN": {"cell_angstrom": [10.5, 10.5, 29.0], "elements": "O O Si O Si Si Si O O O O Si O O O O O O O Si O Si O Si O Si Si O O Si O Si O O O O O Si O O Si O Si Si O O Si O O O O Si Si O O O Si O Si O O O O O O O O Si O Si Si O Hf O O Hf O Hf O O Hf O Hf O O O O O Hf Hf O O Hf O O O O Hf O O Hf O O O O O O O Hf Hf O O O O Hf O Hf O Hf Hf O O Hf Hf Hf O O Hf O O Hf O Hf O O O O Hf O Hf O O O O O O O U O O O O O U O O U O U O", "tags": "0111000110110110100101010110110110111100010001011111101100011000100111012211111112222121122112112121121111221221212222211222112122222111221121211111111111111111", "positions_angstrom": [[1.367, 3.552, 9.08], [9.512, 3.793, 10.086], [8.465, 5.013, 10.296], [5.108, 9.204, 13.027], [2.68, 0.043, 7.284], [1.785, 3.06, 7.583], [7.221, 2.867, 5.968], [4.475, 7.963, 16.452], [8.934, 0.204, 10.643], [1.906, 1.447, 7.516], [6.336, 10.503, 11.225], [4.356, 7.916, 12.303], [5.672, 4.278, 8.671], [2.372, 2.182, 16.37], [5.234, 4.077, 13.386], [3.459, 10.0, 8.63], [5.148, 1.427, 13.067], [0.466, 3.497, 6.658], [2.461, 7.602, 8.61], [0.976, -0.049, 13.271], [6.526, 1.433, 5.567], [10.017, 4.482, 14.854], [8.234, 2.994, 7.32], [7.417, 0.443, 10.133], [9.153, 5.465, 6.59], [5.831, 5.596, 13.497], [0.441, 3.061, 10.29], [6.089, 9.77, 6.801], [6.997, 1.978, 9.748], [5.965, 0.058, 12.776], [8.081, 5.749, 8.909], [10.522, 10.421, 10.434], [0.53, 1.445, 10.161], [5.876, 3.805, 6.181], [10.272, 9.872, 14.23], [0.68, 9.875, 11.799], [5.572, 6.09, 14.991], [1.439, 2.983, 13.136], [10.291, 7.312, 7.904], [7.688, 7.738, 7.379], [4.943, 3.433, 7.492], [0.984, 3.601, 11.716], [8.811, 6.591, 7.711], [9.366, 3.856, 6.438], [3.839, 0.305, 6.137], [3.869, 8.312, 10.789], [5.399, 0.698, 6.533], [3.05, 2.882, 13.104], [8.963, 6.152, 11.331], [4.003, 6.408, 18.673], [4.836, 3.029, 10.965], [8.674, 6.326, 12.919], [6.135, 3.356, 10.013], [5.242, 8.067, 8.591], [7.098, 4.344, 10.835], [8.471, 7.86, 13.388], [3.756, 8.474, 9.162], [8.5, 3.417, 5.049], [6.584, 8.789, 7.968], [0.947, 3.82, 14.436], [9.878, 5.607, 13.705], [1.533, 9.385, 6.988], [3.312, 3.668, 7.281], [7.314, 9.8, 9.017], [10.659, 1.416, 18.143], [0.505, 9.265, 9.381], [5.182, 1.82, 7.724], [10.682, 6.981, 16.404], [7.947, 3.675, 17.967], [4.58, 2.852, 12.567], [1.046, 8.33, 8.167], [0.758, 1.542, 13.256], [9.019, 9.4, 22.421], [5.521, 0.335, 23.949], [6.886, 6.476, 18.193], [10.774, 7.93, 19.806], [10.908, 4.164, 18.4], [7.298, 7.872, 19.67], [4.227, 1.329, 17.954], [5.509, 8.562, 20.265], [10.77, 2.689, 19.807], [10.766, 5.267, 22.14], [2.014, 4.148, 22.425], [3.769, 0.012, 22.137], [3.767, 5.259, 22.131], [3.308, 5.038, 16.552], [10.769, 0.017, 22.129], [9.06, 4.013, 20.23], [7.667, 2.354, 16.414], [7.269, 6.735, 23.522], [2.017, 0.334, 23.95], [3.226, 7.53, 13.377], [5.194, 6.164, 16.948], [2.014, 2.776, 23.9], [9.016, 1.45, 20.048], [1.953, 9.213, 20.262], [5.514, 2.777, 23.904], [9.147, 5.17, 18.459], [3.766, 2.733, 21.943], [3.574, 3.636, 18.472], [3.611, 7.995, 19.839], [9.016, 5.587, 23.956], [1.921, 6.677, 20.065], [7.222, 1.33, 18.164], [8.868, 3.396, 15.153], [7.354, 0.107, 13.626], [10.767, 7.99, 21.943], [7.268, 7.988, 21.939], [7.223, 2.587, 19.829], [10.768, 6.737, 23.528], [5.518, 5.586, 23.945], [5.705, 1.279, 20.194], [10.769, 2.741, 21.942], [5.59, 3.828, 20.269], [3.769, 6.732, 23.518], [3.768, 7.985, 21.934], [10.769, 1.484, 23.523], [7.27, 0.016, 22.132], [7.269, 1.482, 23.527], [2.26, 5.194, 18.706], [8.92, 9.182, 20.22], [9.019, 0.334, 23.949], [2.018, 9.399, 22.421], [3.768, 1.482, 23.528], [8.946, 0.093, 18.566], [10.028, 5.437, 16.223], [9.017, 8.029, 23.895], [4.119, 2.361, 19.943], [5.517, 8.027, 23.893], [9.02, 2.776, 23.897], [5.517, 4.144, 22.424], [7.269, 5.263, 22.133], [9.018, 4.151, 22.427], [5.963, 1.464, 15.907], [1.964, 3.941, 20.344], [1.478, 7.317, 15.563], [2.02, 8.027, 23.894], [5.519, 9.398, 22.421], [5.689, 3.924, 16.672], [2.991, 8.524, 15.067], [2.02, 5.586, 23.951], [10.653, 9.413, 18.428], [7.263, 2.737, 21.946], [3.697, 9.433, 18.395], [4.18, 10.31, 15.763], [0.527, 6.74, 17.998], [7.415, 5.426, 13.322], [1.952, 0.224, 18.112], [9.425, 7.984, 16.223], [1.798, 9.806, 16.523], [2.36, 10.017, 13.878], [5.339, 6.606, 12.302], [6.73, 9.019, 15.692], [5.494, 10.165, 17.079], [8.675, 0.5, 16.337], [9.07, 6.693, 19.767], [3.994, 3.043, 16.425], [2.12, 1.396, 19.747], [8.483, 9.366, 14.885], [7.204, 9.334, 18.258]]}, "run_times": ["melt and quench of 2 cells with the learned potential PET-MAD, 64 runs (160 atoms): 1,976 to 4,891 s each on 4 vCPUs (AMD EPYC, Intel Xeon).", "r²SCAN relaxation, 128 runs (160 atoms): 357 to 4,882 s each on 16 vCPUs (AMD EPYC, Intel Xeon).", "HSE06 single point, 4 runs (160 atoms): 571 to 777 s each on 16 vCPUs (AMD EPYC)."]}